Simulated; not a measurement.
{"formula": "CsUTiTe5", "space_group": "Pmma", "property": "band gap", "method": {"name": "HSE06, without phonons or spin–orbit coupling", "program": "dft", "known_error": "In our tests HSE06 left no gap in two magnets that are measured to have one of about 1 eV or more."}, "notes": ["The calculation keeps the crystal's symmetry, so it could miss a gap that needs orbitals or charges to order, or atoms to pair.", "The remaining notes are on the crystal's structure and ground state.", "A partly filled 5f shell has several states in r²SCAN, and a calculation can end in one that is up to 0.1 eV per atom above the lowest, with another gap and another ranking of the magnetic orders. In our tests, r²SCAN's volumes for metals with moments on uranium ran from 4% too small to 7% too large.", "DFT can miss strong correlation in the 5f bands of uranium, so the real states at the Fermi level may be quite different.", "r²SCAN+rVV10 can give a metal moments that are too large, or that the real one lacks, and can choose the wrong order."], "caution": "The crystal's structure or ground state is in some doubt; see the notes after the results.", "structure": {"cell": {"a": 6.144, "b": 8.395, "c": 10.434}, "sites": [["Cs", "2e", 0.25, 0, 0.2148], ["U", "2f", 0.25, 0.5, 0.6692], ["Ti", "2b", 0, 0.5, 0], ["Te", "2f", 0.25, 0.5, 0.2219], ["Te", "4h", 0, 0.2479, 0.5], ["Te", "4k", 0.25, 0.2576, 0.8917]], "relaxed_in": "r²SCAN+rVV10", "starting_structure": "a calculated one from the Materials Project"}, "values": {"band_gap_eV": 0.0}, "ground_state": {"method": "r²SCAN+rVV10", "program": "dft", "energy_above_hull_meV_per_atom": 0, "band_gap_eV": 0.0, "band_gap_with_spin_orbit_eV": 0.0, "magnetic_order": "antiferromagnetic", "kind_of_order_is_decided_in_this_method": false}, "notes_on_the_results": {"notes": ["The remaining notes are on the crystal's structure and ground state.", "The ground state's moments on uranium are the spins alone, without the orbital moments that spin–orbit coupling brings. The real moments on uranium, and their order, may be quite different, and in many such metals they vanish.", "The magnetic order is undecided, since the lowest states are too close to rank with confidence."]}, "run_times": {"this_property": ["HSE06 single point with band energies, 3 runs (32 atoms, 6 k-points, bands at 12 k-points, spin-polarised): 46 min to 4.6 h each on 32 vCPUs (AMD EPYC), summing to 6.3 h.", "PBEsol+U single point, with its SCF unconverged, 2 runs (32 atoms, 4 k-points, spin-polarised): 4.7 to 5.9 min each on 4 vCPUs (AMD EPYC).", "PBEsol+U single point, 3 runs (32 atoms, 4 k-points, spin-polarised): 4.0 to 6.0 min each on 16 vCPUs (AMD EPYC), summing to 14 min.", "PBEsol+U single point, 6 runs (32 atoms, 4 k-points, spin-polarised): 86 s to 6.6 min each on 4 vCPUs (AMD EPYC), summing to 20 min.", "PBEsol+U search for the lowest filling of the orbitals (32 atoms, 4 k-points, spin-polarised, light settings): 7.5 min on 16 vCPUs (AMD EPYC).", "HSE06 single point with band energies, with its SCF unconverged, 2 runs (32 atoms, 6 k-points, bands at 12 k-points, spin-polarised): 5.5 to 8.7 min each on 32 vCPUs (AMD EPYC).", "Together these used 216 vCPU-hours."]}}